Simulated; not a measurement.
{"formula": "SrCu9Si4", "space_group": "I4/mcm", "property": "plasma frequency and Fermi velocity", "method": {"name": "r²SCAN", "program": "The DFT code and BoltzTraP2 26.3.1", "known_error": "In our tests on 28 metals, its plasma frequencies missed the measured ones by 13% in the median and were mostly too high, most of all in the magnets Fe and FeSn, at 1.7 and 2.6 times the measured."}, "notes": ["BoltzTraP2 interpolated the bands from 59 irreducible k-points. The sums over the Fermi surface are at 300 K, without spin–orbit coupling. The plasma frequency is Drude's, unscreened. All electrons are taken to have one mean free path λ, which isn't calculated. Correlations that make electrons heavier are left out."], "values": {"plasma_frequency_eV": 3.25, "rms_fermi_velocity_1e5_m_per_s": 6.07, "resistivity_times_mean_free_path_1e-16_ohm_m2": 29.5, "lowest_plasma_frequency_eV": 2.48, "highest_plasma_frequency_eV": 3.58, "resistivity_times_mean_free_path_along_best_axis_1e-16_ohm_m2": 24.3, "resistivity_times_mean_free_path_along_worst_axis_1e-16_ohm_m2": 51.2}, "structure": {"cell": {"a": 8.087, "c": 11.531}, "sites": [["Sr", "4a", 0, 0, 0.25], ["Cu", "4d", 0, 0.5, 0], ["Cu", "16k", 0.0643, 0.2041, 0], ["Cu", "16l", 0.1229, 0.6229, 0.3176], ["Si", "16l", 0.1758, 0.6758, 0.1157]], "relaxed_in": "r²SCAN", "starting_structure": "a measured one from the Crystallography Open Database"}, "ground_state": {"method": "r²SCAN", "program": "dft", "energy_above_hull_meV_per_atom": 0, "magnetic_order": "none"}, "notes_on_the_results": {"notes": ["The plasma frequency is 3.58 eV in the ab plane and 2.48 along c, with a root mean square of 3.25. On their own k-mesh, these sums have 0.15 states per eV and atom at the Fermi level.", "The resistivity times λ is 24.3 × 10⁻¹⁶ Ω m² in the ab plane and 51.2 along c, with a harmonic mean of 29.5."]}, "run_times": {"this_property": ["r²SCAN single point with band energies, 3 runs (28 atoms, 5×5×5 k-mesh): from 21 s (bands at 27 k-points) to 69 s (bands at 320 k-points) on 16 vCPUs (AMD EPYC), summing to 2.0 min.", "BoltzTraP2, band interpolation and Boltzmann transport, 2 runs (28 atoms, 6 bands): 4 s (27 irreducible k-points) and 4 s (59 irreducible k-points) on 4 vCPUs (Intel Xeon).", "Together these used 33 vCPU-minutes."]}}